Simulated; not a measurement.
{"formula": "YCr2SiC", "space_group": "Cmcm", "property": "surface energy and work function", "of": {"face": "(0 0 1)", "terminations": ["Cr, with C at 0.46 Å beneath it as cut", "YSi, with Cr at 1.33 Å beneath it as cut"]}, "method": {"name": "r²SCAN on a slab", "program": "dft", "known_error": "In our r²SCAN tests on four faces of Fe and Ni, work functions were 0.25 to 1.0 eV too low, and Fe's mean surface energy matched measurement; other magnets' are untested."}, "notes": ["The slab was started in the crystal's magnetic order, and no other was tried at the face.", "The surface stress is rough: in our test on one face of a metal, it went from 0.8 to 1.9 N/m with the mesh and the thickness.", "The moments are sizes, for each element's outermost atoms, however deep those lie. Each is within a sphere whose radius is about 0.4 of its atom's shortest bond, so a change in that bond at the face changes the value by that alone.", "The cut breaks 19.3 Y–Cr (3.24 to 3.27 Å), 14.5 Cr–Si (2.45 to 2.47 Å), 9.7 Y–C (2.66 Å), 4.8 Cr–Cr (2.67 Å) and 4.8 Y–Y (3.69 Å) bonds per nm², for the two new faces together.", "The slab's two sides differ, so its energy and stress are their means, and any pair of numbers is in the order of the terminations.", "The slab is bare and stoichiometric. A learned potential (PET-OMat) chose its cut and starting positions, from which r²SCAN relaxed it, with its middle held. A reconstruction may have been missed, and no other thickness was tried.", "The remaining notes are on the crystal's structure and ground state.", "r²SCAN puts the magnetic metals Cr, Fe and Co too low in energy beside many of their compounds, so one that has been made can seem unstable, most of all where that element is among its competing phases.", "r²SCAN can give a metal moments that are too large, or that the real one lacks, and can choose the wrong order."], "values": {"mean_surface_energy_J_per_m2": 2.11, "work_function_eV": [3.83, 3.57], "mean_tensile_surface_stress_averaged_over_directions_N_per_m": 0.8, "outer_atoms_move_out_from_slab_middle_A": [{"Cr": -0.03}, {"Y": -0.19, "Si": 0.01}], "moment_within_spheres_of_topmost_atoms_μB": [{"Cr": 2.43}, {"Cr": 1.78}], "their_moment_within_spheres_in_the_crystal_μB": [{"Cr": 1.86}, {"Cr": 1.86}]}, "structure": {"cell": {"a": 3.842, "b": 10.769, "c": 7.176}, "sites": [["Y", "4c", 0, 0.4602, 0.25], ["Cr", "8f", 0, 0.1687, 0.0642], ["Si", "4c", 0, 0.7369, 0.25], ["C", "4a", 0, 0, 0]], "relaxed_in": "r²SCAN", "starting_structure": "a calculated one, made by putting other elements into a structure from the Materials Project or the Crystallography Open Database and relaxing it with the learned potential PET-OMat", "slab": {"atoms": 40, "thickness_A": 14.4, "surface_cell": {"a": 3.84, "b": 10.77, "gamma": 90.0}}}, "ground_state": {"method": "r²SCAN", "program": "dft", "energy_above_hull_meV_per_atom": 1, "magnetic_order": "antiferromagnetic"}, "run_times": {"this_property": ["The learned potential PET-OMat, first guess at the structure, which DFT may not use (20 atoms): 10 s on 4 vCPUs (AMD EPYC).", "The learned potential PET-OMat, screening and relaxations of candidate slabs, 4 runs: from 31 s (at most 96 atoms, 1 face) to 4.1 min (at most 148 atoms, 6 faces) on 16 vCPUs, summing to 9.2 min.", "r²SCAN relaxation in a fixed cell, 3 runs (spin-polarised, cell with vacuum, 5 steps): from 87 s (40 atoms, 40 k-points) to 4.1 min (100 atoms, 16 k-points) on 16 vCPUs (AMD EPYC), summing to 7.4 min.", "r²SCAN single point, 6 runs (spin-polarised): from 36 s (20 atoms, 816 k-points) to 7.3 min (100 atoms, 30 k-points, cell with vacuum) on 16 vCPUs, summing to 14 min.", "Together these used 8.1 vCPU-hours.", "These runs were for 3 cuts of its faces together."]}}